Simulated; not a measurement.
{"defect": "a vacancy of O", "place": "5.2 Å into the amorphous Al₂O₃ from interface 1, monolayer MoS₂ under amorphous Al₂O₃", "stack": "amorphous Al₂O₃ on monolayer MoS₂", "series": ["the O vacancy in a stack of amorphous Al₂O₃ on monolayer MoS₂, by its depth at interface 1, monolayer MoS₂ under amorphous Al₂O₃"], "model": "The clean cell has 210 atoms and is 12.7 × 11.0 Å in the plane. It repeats 6 Å of monolayer MoS₂ and 13 Å of amorphous Al₂O₃, with no vacuum. The periodic stack alternates unstrained monolayer MoS₂ with amorphous Al₂O₃, whose outermost O atoms are 11 Å apart, across van der Waals gaps. The oxide's faces have 2.9 hydroxyl groups per nm². The oxide was melted and quenched alone, between flat walls, on the learned potential NEP89, and then annealed on the learned potential PET-MAD, while a restraint kept the film from polarising along the normal. This one was chosen from 8 that r²SCAN+rVV10 relaxed, by their energies, gaps, built-in fields and odd coordinations. r²SCAN+rVV10 aged it by keeping whichever of 168 local disturbances lowered it, and relaxed its atoms and its period. It is one model of many possible local structures. The disorder of so small a cell leaves a built-in field of about 0.4 V/nm in the film, in HSE06, which shifts its levels with depth.", "method": "Plane-wave PAW DFT in our DFT code, with waves that fade out about a cutoff of 510 eV and end at 561, the one k-point (¼, ¼, ¼) and 0.01 eV of Gaussian smearing. The meta-GGA r²SCAN and the screened hybrid HSE06 each relaxed all the atoms, at a fixed lattice. In this stack r²SCAN has rVV10 and HSE06 has D3(BJ), and the others have no dispersion. In the model that corrects for periodic images, the sheet has its bulk crystal's permittivities over one layer's spacing, and a further 0.6 Å of vacuum, with smoothed edges, parts it from the insulator on each side. That width was fitted to the far atoms' potentials in 58 charged states of such stacks with glasses, and in five with h-BN. The learned potential PET-MAD, which knows no charge, relaxed 42 starts near this site and proposed 10 forms. Rough neutral single points, and then the relaxed states' orbitals, suggested which charges could be stable with the Fermi level between about -0.8 and 3.7 eV on HSE06's scale below. No charge past ±4 was tried, nor past ±2 in a cell that differs from the clean one only by an O atom or an added H. r²SCAN relaxed the likeliest forms, and some that were built by rule, with the charge +2, +1 or 0. In each charge that it held, it also relaxed any new form among the lowest two that another learned potential found from those forms and 32 or more distortions. That search had two rounds, whose starts and forms are counted together, repeats included. The second had more and other distortions, and handed up to twice as many forms to r²SCAN. HSE06 relaxed the lowest of them and further starts, with the charge +2, +1 or 0. Each charge's lowest state was then solved again, in every functional, with a free spin and a search for lower electronic states. A charge counts only if it stays at the defect. Its periodic images are removed by this study's own solution of Komsa and Pasquarello's model, with a Gaussian charge and a fitted dipole between layers of calculated permittivity, lined up at the far atoms. As a check, HSE06 relaxed each state again in a cell of twice the area, without that search. A layer's band edges are calculated apart, in the same functional on a k-mesh, and lined up by the potential at its inner atoms. They are the bulk material's, and lack a thin layer's confinement, though a monolayer's are those of the lone sheet. A crystal's have r²SCAN's shift from spin–orbit coupling, which nothing else has, and a glass's lie in the tails of its bands. No energy has vibrations or temperature.", "known_errors": "Against 10 measured levels of dangling bonds at Si and SiC under SiO₂, HSE06 was 0.58 eV off on average (28% of the gap). That failed our check, as it did no better between like cases than predicting no change. On Si its +1/0 levels were on average 0.31 eV too low (28%), and its 0/−1 levels 0.13 eV too high (12%). On SiC those of a C adatom over a second-layer C, which may not be the measured centre, were 2.01 eV too high (62%). Against 46 measured levels of main-group defects in bulk crystals, placed in the middle of such stacks' channels, HSE06 gave a value for 43, and was 0.13 eV off on average (7% of the gap). That missed our marks, but beat predicting no change between like cases. Against 24 measured levels of transition metals placed likewise, HSE06 was 0.18 eV off on average (13% of the gap). That passed our check. Against 9 measured levels in insulators, which are less surely assigned, HSE06 gave a value for 7, and was 0.54 eV off on average (8% of the insulator's calculated gap), mostly too low. That missed our marks, but beat predicting no change between like cases. Against 36 measured valence offsets at insulators, HSE06 was 0.73 eV off on average (36% of their size), mostly too low. That missed our marks, but beat predicting no change between like cases. HSE06's isotropic hyperfine couplings were a median of 22% from 9 measured ones. That missed our marks, but beat predicting no change between like cases. This stack's HSE06 barrier for holes from MoS₂ into amorphous Al₂O₃, as a mean over its interfaces, is 2.48 eV (75%) under one laboratory's measurement, which was probably on sapphire. A 4×4 k-mesh moved r²SCAN's formation energies of seven defects by up to 0.03 eV (about 1%) in a stack on Si that is 12 Å wide, and a Si vacancy's by 0.18 eV (about 5%) in one of 11 Å. The search for forms had one round unless the method says two, and it can miss a lower one, above all in a glass. After one round, a harder search put some charge over 0.1 eV lower in r²SCAN in 18 of 70 random defects, by 0.55 eV on average (19% of those formation energies) and up to 1.3. After two, a third round did so in 8 of 50 others, by 0.47 eV on average (23% of those formation energies) and up to 1.0. A state with fewer than two unpaired electrons had our DFT code's light search for lower electronic states, and its standard one lowered none of 180 such states. In 139 defects, VASP's r²SCAN levels on the same structures differed by 0.02 eV on average (0.8% of the first layer's HSE06 gap).", "notes": ["In a cell of twice the area, charge +2 relaxed to other bonds, which is part of its change there.", "No vacancy was annealed. An ionic glass can close up around an ionised one, so charge +2 may reach lower forms, which would raise its levels. In two bulk cells of amorphous IGZO, anneals gained 0.5 to 0.9 eV, though much of that may have been the glass's own ageing.", "The defect may have further levels in its own layer's wider gap, since a charge whose orbital lies in the bands of monolayer MoS₂ can't be kept on it here.", "At a level outside the gap of monolayer MoS₂, one of the two charges would in time give its carrier to those bands. It stays at the defect here, since this thin cell's gap is wider or its own atoms hold it."], "conventions": "Edges, levels and orbitals count from each functional's own valence edge of monolayer MoS₂, where that layer comes nearest to the defect. A formation energy has the Fermi level there, and exchanges atoms with O₂ molecules. Atoms keep their numbers in the clean stack. The near atoms' places count from the defect's centre, with z across the layers. Each is at its periodic image nearest that, so a bond may cross the cell's edge. An IAO charge is an atom's charge in our DFT code's intrinsic atomic orbitals. A distortion leaves out any shift of the whole sheet against the film.", "the_site_in_the_clean_stack_in_HSE06": {"atoms": [{"atom": "O135", "bonds_angstrom": ["Al 1.750", "Al 1.835", "Al 2.176"], "bond_angles_degrees": [80.2, 134.6, 136.2], "iao_charge": -0.92}], "distances_between_its_neighbours_angstrom": [2.55, 3.31, 3.72]}, "band_edges_eV": {"HSE06": {"monolayer MoS₂": {"valence": 0.0, "conduction": 2.12}, "amorphous Al₂O₃": {"valence": -0.78, "conduction": 4.66}}, "HISS": {"monolayer MoS₂": {"valence": 0.0, "conduction": 2.14}, "amorphous Al₂O₃": {"valence": -1.3, "conduction": 5.21}}, "TASK": {"monolayer MoS₂": {"valence": 0.0, "conduction": 1.76}, "amorphous Al₂O₃": {"valence": -0.26, "conduction": 5.86}}, "r²SCAN": {"monolayer MoS₂": {"valence": 0.0, "conduction": 1.73}, "amorphous Al₂O₃": {"valence": -0.27, "conduction": 4.02}}}, "lowest held charges as the Fermi level rises through the gap of monolayer MoS₂": {"HSE06": ["+2"], "HISS": ["+2"], "TASK": ["+2"], "r²SCAN": ["+2"]}, "charge_transition_levels": [{"charges": "+2/0", "eV": {"HSE06": 3.25, "HISS": 3.55, "TASK": 3.18}, "against monolayer MoS₂": {"over the conduction edge": ["HSE06", "HISS", "TASK"]}, "in_HSE06": {"both_charges_can_be_the_lowest": true, "mass_weighted_distortion_angstrom_root_u": 6.7, "note": "The two charges differ in their bonds, so the distortion and any relaxation energy include that rebonding, which may have a barrier.", "from the edges of monolayer MoS₂, eV": {"over_valence": 3.25, "under_conduction": -1.13}, "from the edges of amorphous Al₂O₃, eV": {"over_valence": 4.03, "under_conduction": 1.41}, "eV in a cell of twice the area": 3.24}}], "charge_states": [{"charge": "+2", "formation_energy_eV": {"HSE06": -0.16, "HISS": -0.47, "r²SCAN": 0.7}, "in_HSE06": {"net_spin_moment_mu_B": 0, "atoms": [{"atom": "Al61", "bonds_angstrom": {"O174": 1.78, "O151": 1.8, "O200": 1.827, "O184": 1.845, "O116": 1.904}, "iao_charge": 1.32, "iao_charge_in_the_clean_stack": 1.28}, {"atom": "Al87", "bonds_angstrom": {"O182": 1.749, "O119": 1.765, "O181": 1.767, "O129": 1.798}, "bond_angles_degrees": [90.7, 106.4, 106.4, 111.5, 117.6, 124.5], "iao_charge": 1.37, "iao_charge_in_the_clean_stack": 1.32}, {"atom": "Al108", "bonds_angstrom": {"O178": 1.706, "O183": 1.735, "O184": 1.822, "O137": 1.871, "O116": 1.946}, "iao_charge": 1.31, "iao_charge_in_the_clean_stack": 1.26}], "distances_across_the_defect_angstrom": {"Al61–Al108": 2.74, "Al61–Al87": 4.01, "Al87–Al108": 4.35}, "new_bonds_angstrom": {"Al58–O141": 2.1}, "largest_move_of_a_host_atom_angstrom": {"within 5 Å": 0.49, "beyond": 0.49}, "included_correction_for_periodic_images_eV": 0.53, "near_atoms_angstrom": {"Al61": [0.77, 0.7, 1.69], "O184": [0.26, 1.97, 0.46], "Al87": [-2.03, -0.86, -0.73], "Al108": [1.55, 1.6, -0.77], "O182": [-0.73, -1.88, -1.31], "O129": [-1.89, 0.81, -1.37], "O183": [1.93, 0.12, -1.59], "O181": [-2.08, -1.06, 1.03], "O116": [2.41, 0.73, 0.74], "Al99": [-1.1, 2.31, -0.76], "O151": [1.25, -0.93, 2.3], "O200": [-0.8, 0.6, 2.63], "O137": [0.27, 1.85, -2.11], "Al103": [2.93, -0.82, -0.46], "Al76": [0.44, -3.14, -0.48], "O159": [2.0, -2.31, -1.14], "Al105": [1.11, 0.41, -3.13], "O174": [1.42, 1.95, 2.78], "O119": [-3.7, -0.96, -1.29], "O178": [2.48, 2.92, -1.32]}}, "change of HSE06's formation energy in a cell of twice the area, eV": 0.02, "higher_forms_without_the_electronic_search": {"r²SCAN": [{"eV_higher": 0.46, "net_spin_moment_mu_B": 0, "new_bonds_angstrom": {"Al49–O129": 1.91, "Al58–O141": 2.09, "Al75–O133": 1.81, "Al87–O117": 1.86}, "broken_bonds_angstrom": {"Al75–O117": 2.6, "Al87–O129": 3.43, "Al102–O137": 2.7}}, {"eV_higher": 0.87, "net_spin_moment_mu_B": 0, "new_bonds_angstrom": {"Al58–O141": 2.06, "Al66–O116": 2.16, "Al75–O133": 2.01, "Al103–O163": 1.98, "Al103–O177": 2.16, "Al108–O190": 1.8}, "broken_bonds_angstrom": {"Al52–O163": 2.72, "Al73–O190": 3.11, "Al80–O120": 2.57, "Al103–O116": 3.18, "Al108–O137": 3.14, "Al108–O184": 2.9}}]}}, {"charge": "0", "formation_energy_eV": {"HSE06": 6.35, "HISS": 6.63}, "in_HSE06": {"net_spin_moment_mu_B": 0, "atoms": [{"atom": "Al61", "bonds_angstrom": {"O200": 1.877, "O151": 1.9, "O184": 2.018, "O116": 2.156, "O174": 2.18}, "iao_charge": 0.81, "iao_charge_in_the_clean_stack": 1.28}, {"atom": "Al87", "bonds_angstrom": {"O182": 1.785, "O181": 1.842, "O129": 1.903, "O119": 1.989}, "bond_angles_degrees": [77.7, 86.8, 101.4, 111.8, 116.5, 131.3], "iao_charge": 1.06, "iao_charge_in_the_clean_stack": 1.32}, {"atom": "Al108", "bonds_angstrom": {"O178": 1.729, "O183": 1.768, "O184": 1.827, "O137": 1.872, "O116": 1.906}, "iao_charge": 1.26, "iao_charge_in_the_clean_stack": 1.26}], "distances_across_the_defect_angstrom": {"Al61–Al108": 2.64, "Al61–Al87": 2.93, "Al87–Al108": 3.88}, "largest_move_of_a_host_atom_angstrom": {"within 5 Å": 0.31, "beyond": 0.14}, "localised_orbitals": [{"eV": 2.09, "spin": "both", "filling": 1.0, "share_on_the_near_atoms": 0.92, "largest_shares": {"Al61": 0.33, "Al87": 0.2, "O184": 0.07, "O181": 0.06}}], "included_correction_for_periodic_images_eV": 0.0, "near_atoms_angstrom": {"Al61": [0.41, 0.46, 1.34], "Al87": [-1.64, -0.6, -0.48], "O184": [0.32, 2.25, 0.4], "Al108": [1.56, 1.57, -0.76], "O182": [-0.74, -1.9, -1.32], "O129": [-1.93, 1.0, -1.47], "O116": [2.45, 0.74, 0.71], "Al99": [-1.07, 2.37, -0.75], "O183": [2.15, 0.19, -1.69], "O151": [1.22, -0.94, 2.34], "O181": [-2.28, -1.16, 1.15], "O137": [0.38, 1.87, -2.18], "O200": [-0.88, 0.58, 2.7], "Al103": [2.98, -0.76, -0.43], "Al76": [0.44, -3.06, -0.45], "O159": [2.03, -2.26, -1.13], "Al105": [1.17, 0.42, -3.15], "O174": [1.27, 1.91, 2.71], "O119": [-3.48, -0.87, -1.18], "O178": [2.52, 2.91, -1.28]}}, "change of HSE06's formation energy in a cell of twice the area, eV": 0.0}], "to_add_to_HSE06's_formation_energies_eV": {"with O from amorphous Al₂O₃ that is in equilibrium with the element Al": -5.04}, "charges_tried_and_not_held": {"HSE06": {"+1": "an electron lay in the stack's own empty states, wholly or in part"}, "r²SCAN": {"+1": "an electron lay in the stack's own empty states, wholly or in part", "0": "an electron lay in the stack's own empty states, wholly or in part"}}, "agreement_of_the_functionals": {"formation_energies_of_one_sign": "1 of 2"}, "run_times": ["r²SCAN relaxation in our DFT code, 11 runs (209 to 210 atoms): 71 to 900 s each on 16 vCPUs (AMD EPYC, AMD EPYC 9755, AMD EPYC 9R45, Intel Xeon).", "search of the defect's forms with the learned potential PET-MAD, 2 runs (209 atoms): 161 to 186 s each on 16 vCPUs (Intel Xeon).", "r²SCAN single point with a search for lower states in our DFT code, 2 runs (209 to 210 atoms): 210 to 354 s each on 16 vCPUs (AMD EPYC).", "r²SCAN rough single points on the proposed forms in our DFT code, 3 runs (209 atoms): 44 to 84 s each on 16 vCPUs (AMD EPYC, Intel Xeon 6975P-C).", "relaxations with a learned potential, and not DFT, 2 runs (209 atoms): 8 to 10 s each on one shared H100.", "HSE06 relaxation in our DFT code, 4 runs (209 to 210 atoms): 489 to 4,917 s each on 16 vCPUs (AMD EPYC, Intel Xeon).", "HSE06 single point with a search for lower states in our DFT code (210 atoms): 40 s on one H200.", "HSE06 single point with a search for lower states in our DFT code, 2 runs (209 atoms): 1,639 to 1,900 s each on 16 vCPUs (AMD EPYC, Intel Xeon).", "HISS single point with a search for lower states in our DFT code, 2 runs (209 atoms): 1,186 to 3,103 s each on 16 vCPUs (AMD EPYC, Intel Xeon Platinum 8375C).", "HISS single point with a search for lower states in our DFT code (210 atoms): 93 s on one H200.", "TASK single point with a search for lower states in our DFT code, 3 runs (209 to 210 atoms): 315 to 1,099 s each on 16 vCPUs (AMD EPYC, AMD EPYC 9755, Intel Xeon 6975P-C).", "HSE06 relaxation in our DFT code (420 atoms): 94 s on one H200.", "HSE06 relaxation in our DFT code, 2 runs (419 atoms): 1,181 to 2,555 s each on 32 vCPUs (AMD EPYC 9755, Intel Xeon)."]}